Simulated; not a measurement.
{"formula": "Rb2LiLuCl6", "space_group": "Fm-3m", "property": "orbital make-up of the electronic states", "method": {"name": "r²SCAN+rVV10, with Löwdin's projections of the states", "program": "our DFT code", "known_error": "In our tests on 61 crystals, our DFT code and VASP agreed within 0.05 eV on a centre and 1 point on a share nine times in ten, but another choice of orbitals often changes a share by 10 to 60% of itself, and typically moves a centre by 0.1 eV, or by 0.3 for an early metal's d and 0.7 for a metal's p."}, "notes": ["Our DFT code projects the states on free atoms' orbitals, made orthogonal by Löwdin's method, and our own script averages over energy, so counts and shares are approximate.", "A shell's centre is the mean energy of the middle 80% of its filled states, over all its element's atoms, and its marks are the means around their 10% and 90% points. Its count includes its share of the bonds, so a formally empty shell has one too.", "Energies are from the valence-band top, and states are counted down to −12 eV, or −17 for Rb 4p, Lu 5d and Cl 3p. A shell may have gaps between its marks, so its centre is a mean and needn't be a level. Weight in a distant band can pull a mark far out, and the centre too.", "The shares of the highest filled and the lowest empty state are means over any states that are degenerate with them. Those within 0.3 eV can differ, since a flatter band nearby can outweigh that state.", "The rest of the states lies in shells that aren't named, such as most elements' outer s, or in no orbital, as between the atoms. Most metals' empty p shells aren't projected on, so their neighbours' counts and shares take in part of that weight.", "The d shell of Lu is wide enough to take in part of the neighbours' states, so its weight in the filled states can be too high.", "r²SCAN puts Lu's filled 4f levels too high, so their centre is too shallow.", "These states are calculated without spin–orbit coupling, which would split Lu 4f and Rb 4p.", "The remaining notes are on the crystal's structure and ground state.", "The gap of a halide in r²SCAN+rVV10 is typically 25 to 35% too narrow, by our tests."], "values": {"filled_shells": {"Rb 4p": {"electrons_per_atom": 6.0, "centre_eV": -8.58, "lower_mark_eV": -8.6, "upper_mark_eV": -8.5}, "Lu 5d": {"electrons_per_atom": 1.8, "centre_eV": null, "lower_mark_eV": null, "upper_mark_eV": -1.3}, "Lu 4f": {"electrons_per_atom": 14.0, "centre_eV": -2.51, "lower_mark_eV": -2.6, "upper_mark_eV": -2.3}, "Cl 3p": {"electrons_per_atom": 5.6, "centre_eV": -1.27, "lower_mark_eV": -2.5, "upper_mark_eV": -0.3}}, "shares_within_0.3_eV_of_the_valence_band_top_percent": {"Cl 3p": 98, "Lu 4f": 1, "the rest": 1}, "shares_within_0.3_eV_of_the_conduction_band_bottom_percent": {"Lu 5d": 73, "Cl 3p": 10, "the rest": 16}, "shares_of_the_highest_filled_state_percent": {"Cl 3p": 100}, "shares_of_the_lowest_empty_state_percent": {"Lu 5d": 71, "Cl 3p": 11, "the rest": 18}}, "structure": {"cell": {"a": 10.156}, "sites": [["Rb", "8c", 0.25, 0.25, 0.25], ["Li", "4a", 0, 0, 0], ["Lu", "4b", 0.5, 0.5, 0.5], ["Cl", "24e", 0.2481, 0, 0]], "relaxed_in": "r²SCAN+rVV10", "starting_structure": "a calculated one from the Alexandria database"}, "ground_state": {"method": "r²SCAN+rVV10", "program": "our DFT code", "energy_above_hull_meV_per_atom": 0, "magnetic_order": "none"}, "notes_on_the_results": {"notes": ["Part of Lu 5d lies far down, among the s bands, which pull its lower mark down to −13.5 eV, and can pull its centre too, which comes out at −3.93 eV, so neither is given as a value.", "The highest energy at which Rb 4p holds most of the states is −8.52 eV, and the next band begins 4.95 eV above that."]}, "run_times": {"this_property": ["Our DFT code, r²SCAN+rVV10 single point with density of states (10 atoms, 5×5×5 k-mesh, 10×10×10 k-mesh for the density of states): 13 s on 16 vCPUs (Intel Xeon)."]}}